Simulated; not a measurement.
{"formula": "Mn2PtTe6", "space_group": "P-31m", "property": "one free layer's structure and bands, and the energy to peel it off the crystal", "method": {"name": "r²SCAN+rVV10", "program": "dft", "known_error": "Layers with moments or a Hubbard U are all but untested against measurement, and in our tests of r²SCAN+rVV10 on others its exfoliation energies lay within the wide scatter of measurements for three crystals and 35% under the one measurement for a fourth, and of gapless layers only graphene has been compared, whose work function it put 0.3 eV too low."}, "notes": ["Energies are for each Å² that the layer has in the crystal.", "The layer's values leave out spin–orbit coupling.", "The free layer keeps the order of spins that it has within the crystal, and no other was tried.", "r²SCAN can give a metal moments that the real one lacks, so the layer's may be false, and so may the bands that it has with them.", "The shortest contact between the crystal's layers is Te–Te.", "The layer was relaxed with about 14 Å of vacuum between its images, keeping its symmetry, and wasn't tested for distortions or unstable vibrations. Its cell is converged to about 0.3% by its stress, with any steps made between relaxations in fixed cells.", "The space group and the ground state are the bulk crystal's, as are the sizes of the errors in the later notes, though their warnings about the method hold for the layer too.", "The remaining notes are on the crystal's structure and ground state.", "r²SCAN+rVV10 can give a metal moments that are too large, or that the real one lacks, and can choose the wrong order."], "values": {"exfoliation_energy_meV_per_Å2": 24.8, "exfoliation_energy_meV_per_atom": 113, "layer_band_gap_eV": 0.0, "layer_states_at_fermi_level_per_eV_per_atom": 0.45, "layer_work_function_eV": 4.79, "layer_magnetic_order": "ferromagnetic", "layer_net_moment_μB_per_formula_unit": 6.2, "layer_thickness_between_outermost_nuclei_Å": 3.09, "layer_strain_when_freed_percent": -3.7, "layer_spacing_in_the_crystal_Å": 5.73, "shortest_contact_between_layers_Å": 3.63}, "structure": {"free_layer": {"layer_group_in_its_standard_setting": "p-31m", "cell": {"a": 6.632, "b": 6.632, "gamma": 120.0}, "columns": ["element", "x", "y", "height_Å", "moment_within_its_sphere_μB"], "atoms": [["Mn", 0.3333, 0.6667, 0.0, 3.56], ["Mn", 0.6667, 0.3333, 0.0, 3.56], ["Pt", 0.0, 0.0, 0.0, 0.02], ["Te", 0.0, 0.3312, -1.544, -0.12], ["Te", 0.3312, 0.0, -1.544, -0.12], ["Te", 0.6688, 0.6688, -1.544, -0.12], ["Te", 0.0, 0.6688, 1.544, -0.12], ["Te", 0.3312, 0.3312, 1.544, -0.12], ["Te", 0.6688, 0.0, 1.544, -0.12]], "relaxed_in": "r²SCAN+rVV10"}, "bulk_crystal": {"cell": {"a": 6.888, "c": 5.726}, "sites": [["Mn", "2c", "1/3", "2/3", 0], ["Pt", "1a", 0, 0, 0], ["Te", "6k", 0.3302, 0, 0.2535]], "relaxed_in": "r²SCAN+rVV10", "starting_structure": "a calculated one from the Alexandria database"}}, "ground_state": {"method": "r²SCAN+rVV10", "program": "dft", "energy_above_hull_meV_per_atom": 28, "magnetic_order": "ferromagnetic"}, "run_times": {"this_property": ["r²SCAN+rVV10 single point, 8 runs (9 atoms, spin-polarised): from 10 s (81 k-points, cell with vacuum) to 75 s (768 k-points) on 16 vCPUs (AMD EPYC), summing to 4.6 min.", "r²SCAN+rVV10 relaxation in a fixed cell, 6 runs (9 atoms, 64 k-points, spin-polarised, cell with vacuum): from 8 s to 18 s (both of those: 4 steps) on 16 vCPUs (AMD EPYC), summing to 90 s.", "r²SCAN+rVV10 single point with band energies, 2 runs (9 atoms, 81 k-points, spin-polarised, cell with vacuum): 19 s (bands at 28 k-points) and 31 s (bands at 54 k-points) on 16 vCPUs (AMD EPYC).", "Together these used 1.9 vCPU-hours."]}}